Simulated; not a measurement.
{"material": "amorphous As₃₁Ge₃₁S₃₈", "nominal_atomic_percent": {"As": 31.0, "Ge": 31.0, "S": 38.0}, "how_its_cells_were_made": "A learned potential (a NEP) cooled 6 melts of about 100 atoms (starting temperature 1200 K) at 0.7 K/ps, under 0.3 GPa, and another, PET-MAD, annealed them. VASP, in r²SCAN+rVV10 without spin, then relaxed each glass's atoms and volume at 0 K. The melts were cooled under a load, which was chosen to bring six trial glasses near their measured densities. So fast a quench leaves more disorder than a real glass has, and the composition may really crystallise or unmix.", "cell": "Number 2 of 6. One cell's values scatter about the glass's.", "atoms_in_the_cell": {"As": 32, "Ge": 32, "S": 39}, "structure": {"method": "A learned potential's quench, last relaxed in r²SCAN+rVV10 by our DFT code.", "cubic_cell_side_angstrom": 13.851, "positions_angstrom": {"As": [[6.47, 2.18, 12.38], [6.15, 12.59, 12.84], [7.45, 8.5, 2.09], [8.83, 10.34, 2.93], [3.41, 1.72, 8.97], [12.52, 6.73, 11.82], [3.61, 10.54, 11.51], [6.48, 9.1, 13.76], [8.33, 10.25, 12.64], [3.75, 9.8, 9.11], [0.22, 10.11, 8.77], [4.65, 13.64, 10.0], [8.06, 0.29, 12.46], [4.57, 0.61, 12.38], [1.67, 8.95, 11.75], [11.7, 8.83, 10.82], [2.14, 11.65, 8.37], [10.31, 5.98, 0.74], [8.06, 6.15, 1.64], [6.91, 6.64, 13.29], [11.16, 13.68, 11.16], [1.76, 8.25, 9.38], [4.58, 4.3, 6.0], [4.74, 10.15, 3.78], [9.71, 3.96, 6.38], [10.07, 6.28, 12.17], [13.51, 10.43, 11.18], [8.72, 13.84, 1.02], [5.06, 12.78, 6.63], [4.86, 10.33, 6.22], [2.49, 12.58, 10.6], [11.3, 8.21, 1.08]], "Ge": [[10.12, 8.42, 7.91], [6.55, 2.69, 1.08], [7.82, 2.46, 5.77], [2.66, 3.51, 0.24], [4.89, 6.09, 9.14], [2.54, 6.37, 12.6], [13.75, 1.23, 6.74], [1.43, 13.72, 1.25], [1.51, 11.35, 3.08], [10.78, 2.51, 8.04], [10.21, 8.69, 12.74], [7.5, 6.27, 7.03], [2.5, 1.28, 6.66], [5.29, 2.97, 8.01], [11.37, 3.51, 4.66], [10.89, 2.27, 11.56], [1.75, 4.76, 10.74], [4.6, 6.23, 0.24], [5.46, 7.73, 3.54], [7.21, 10.02, 6.9], [10.69, 0.49, 2.76], [7.04, 12.84, 5.14], [6.65, 11.49, 3.15], [9.31, 11.47, 0.75], [6.38, 13.17, 1.39], [7.45, 8.41, 10.45], [11.6, 3.52, 0.83], [12.5, 6.93, 5.65], [12.27, 13.31, 13.36], [0.32, 2.34, 10.15], [12.49, 13.1, 7.79], [0.35, 9.08, 4.59]], "S": [[5.39, 7.25, 7.33], [8.56, 11.74, 6.36], [7.31, 10.26, 9.11], [2.92, 5.11, 8.79], [1.44, 10.9, 5.29], [5.18, 1.04, 1.99], [13.14, 0.06, 10.02], [11.5, 6.47, 7.53], [4.56, 4.19, 1.37], [3.33, 3.39, 11.96], [12.99, 1.93, 4.68], [1.73, 2.05, 1.67], [7.0, 1.56, 7.63], [13.04, 3.08, 8.01], [1.28, 5.23, 0.36], [6.32, 3.7, 4.66], [0.65, 13.17, 13.08], [3.98, 7.75, 1.73], [8.66, 6.89, 9.11], [3.07, 12.21, 1.73], [9.84, 3.29, 9.89], [8.37, 8.28, 5.98], [0.11, 13.05, 2.91], [12.91, 3.14, 11.88], [10.46, 0.36, 7.7], [11.58, 11.4, 0.48], [0.89, 7.22, 5.68], [5.09, 7.53, 10.79], [0.83, 9.33, 2.42], [9.73, 3.0, 13.29], [12.2, 1.06, 1.04], [3.45, 13.58, 5.29], [2.74, 3.15, 5.43], [12.08, 5.52, 3.93], [8.2, 0.76, 4.38], [11.98, 8.98, 4.9], [6.33, 4.4, 9.42], [13.14, 7.63, 13.85], [10.19, 2.89, 2.81]]}}, "density": {"method": "The volume that VASP's r²SCAN+rVV10 gave after the learned potential's quench.", "known_error": "It was about 4% under the measured density in 32 chalcogenide glasses and films.", "g_per_cm3": 3.73}, "thermal_conductivity": {"method": "Calculated by the harmonic theory of Allen and Feldman, in r²SCAN+rVV10 without spin, by our plane-wave PAW DFT code. That relaxed the cell's atoms again at its volume, to 0.003 eV/Å, and found its force constants by perturbation theory, at 300 eV and Γ. They were interpolated to 4×4×4 wavevectors, with the long-ranged forces of the Born charges. A mode's diffusivity sums its couplings to the others by the heat flux, and we gave that sum's delta function a Gaussian's standard deviation of 0.55 meV, which is four spacings of the lower half of the modes. The modes have Bose–Einstein statistics, and the structure is frozen at every temperature. Anharmonicity, the long free paths of sound waves, any electrons' heat and a film's interfaces are left out.", "known_error": "It usually reads low, and it failed its check on changes. For about 35 chalcogenide glasses and films at room temperature, it gave a median of about 0.75 of the measured value, and 0.6 to 1.15 for eight in ten. Most bulk selenides read about 0.7, as did Ge₂Sb₂Te₅, the best-measured film, while one laboratory's films and two Te-rich glasses mostly read high. It followed the changes among bulk Ge–Ga–Se glasses, but among like tellurides it did worse than assuming none. Other temperatures are unchecked, and many such glasses soften or crystallise below 600 K.", "at_300_k_w_per_m_k": 0.19, "along_x_y_and_z_at_300_k_w_per_m_k": [0.185, 0.224, 0.161], "by_temperature_w_per_m_k": {"100 K": 0.162, "150 K": 0.177, "200 K": 0.184, "250 K": 0.188, "300 K": 0.19, "400 K": 0.192, "500 K": 0.194, "600 K": 0.194}}, "dielectric_response": {"method": "Perturbation theory in r²SCAN+rVV10 by our DFT code, on one shifted k-point, with the ions' part from the harmonic modes at Γ. One soft mode can dominate that part in a cell.", "known_error": "These weren't checked against measurements, and defect levels in a quenched cell's gap can inflate them. In 99 chalcogenide cells the electronic constant was a median 6% above that of a method in VASP, and the static one 9%. In this cell, the program warned that the k-points may be too few for this response.", "electronic_dielectric_constant": 8.51, "static_dielectric_constant": 12.8, "mean_born_charges_e": {"As": 0.0, "Ge": 2.18, "S": -1.8}}, "run_times": ["r²SCAN+rVV10 relaxation, perturbation theory with a field and Allen–Feldman sums in our DFT code (103 atoms): 748 s on 16 vCPUs (AMD EPYC)."]}